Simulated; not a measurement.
{"formula": "BiCu3Mn4O12", "space_group": "Im-3", "property": "magnetic ground state among collinear orders", "method": {"name": "r²SCAN+U (U = 1.7 eV on Mn)", "program": "dft", "known_error": "On oxides and halides with a U in our tests, it told rightly whether a magnet has a net moment or is an antiferromagnet in 158 of 184, missed measured ordered moments by 0.3 μB on average, and gave an order to 10 of 11 that really have none. Its competing phases and elements may have used any of our builds. Put on one zero, their energies agreed within 0.13 meV per atom in nine of ten, but about one magnetic run in fifty ended in another state."}, "notes": ["The moments are spins alone, and a site's is that within a sphere whose radius is about 0.4 of its atom's shortest bond.", "The values with spin–orbit coupling rest on a further run, with no atom moved and the spins started along c. All the others leave it out.", "The polarisation is averaged over about 0.1 eV.", "r²SCAN binds monovalent Cu in oxides too weakly against divalent Cu and the metal, by about 0.1 eV for each Cu atom in our test against measurement. So it makes Cu₂O unstable against CuO and Cu, though the real one is stable."], "caution": "Some of these results are doubtful; see the notes after them.", "values": {"magnetic_order": "ferrimagnetic", "kind_of_order_is_decided_in_this_method": true, "net_moment_μB_per_formula_unit": 10.0, "magnetisation_T": 0.6, "site_moments_μB": {"Cu": -0.65, "Mn": 2.91, "O": -0.11}, "spin_polarisation_at_fermi_level_percent": 100, "whole_band_gap_of_the_insulating_spin_eV": 2.01, "with_spin_orbit": {"sizes_of_spin_moments_μB": {"Cu": 0.65, "Mn": 2.91}, "net_spin_moment_μB_per_formula_unit": 10.0}, "without_it_on_the_same_k_points": {"sizes_of_spin_moments_μB": {"Cu": 0.65, "Mn": 2.91}, "net_spin_moment_μB_per_formula_unit": 10.0}, "list_of_orders": [{"order": "the ground state's order (spins opposed in all of the Cu–Mn pairs at 3.17 Å and none of the Mn–Mn pairs at 3.66 Å)", "energy_meV_per_magnetic_atom": -30}, {"order": "spins opposed in 2/3 of the Cu–Mn pairs at 3.17 Å and none of the Mn–Mn pairs at 3.66 Å", "energy_meV_per_magnetic_atom": -18.3}, {"order": "spins opposed in 1/3 of the Cu–Mn pairs at 3.17 Å and none of the Mn–Mn pairs at 3.66 Å", "energy_meV_per_magnetic_atom": -8.5}, {"order": "parallel spins", "energy_meV_per_magnetic_atom": 0}, {"order": "spins opposed in half of the Cu–Mn pairs at 3.17 Å and all of the Mn–Mn pairs at 3.66 Å", "energy_meV_per_magnetic_atom": 77}]}, "structure": {"cell": {"a": 7.3}, "sites": [["Bi", "2a", 0, 0, 0], ["Cu", "6b", 0, 0.5, 0.5], ["Mn", "8c", 0.25, 0.25, 0.25], ["O", "24g", 0, 0.1801, 0.3022]], "relaxed_in": "r²SCAN+U (U = 1.7 eV on Mn)", "starting_structure": "a calculated one from the Materials Project"}, "ground_state": {"method": "r²SCAN+U", "program": "dft", "energy_above_hull_meV_per_atom": 23}, "notes_on_the_results": {"notes": ["By their coarse meshes of k-points, the list's energies can be several meV off.", "Spins are opposed in all of the Cu–Mn pairs at 3.16 Å and in none of the Cu–Cu pairs at 3.65 Å. The pairs that O bridges at over 140° are Mn–O–Mn at 3.65 Å (142°), all parallel.", "This is the lowest state found from 14 collinear starts. The list's distances and energies, per Cu or Mn atom, are from rougher runs with fewer k-points, on the structure relaxed from parallel spins. With the two compared states relaxed and with the full k-points, this state lies 38 meV per Cu or Mn atom below parallel spins. The list leaves out further states, from +3.4 up.", "The electrons with a U may settle in several states, and this is the lowest that a search found in this cell.", "It is a half-metal, with its gap in the minority spin.", "The crystal comes out as a metal with its U, which suits insulators: a U favours moments, and an order of charges or orbitals that would open a gap can be missed."]}}